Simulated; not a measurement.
{"formula": "CoCO3", "space_group": "R-3c", "property": "relaxed structure and ground state", "method": {"name": "vdW-DF3-opt2", "program": "VASP 6.6.1", "in_general": "The crystal is relaxed with density functional theory in VASP, a plane-wave PAW code, using vdW-DF3-opt2, a nonlocal van der Waals functional, with spin. DFT starts from a learned potential's guess (PET-MAD or PET-OMat) where that lies near the starting structure, and from the starting structure too where the guess goes far. A few collinear magnetic orders are tried wherever a moment survives, and the relaxation keeps the starting symmetry unless such an order lowers it. All this is at 0 K, for perfectly ordered crystals, without zero-point energy, spin–orbit coupling or a Hubbard U. VASP gives the energies, forces and stresses, and our own optimiser moves the atoms and the cell, with the stress corrected for the finite cutoff.", "caveats": ["This functional's exchange is a GGA's, which makes a magnetic insulator's gap far too narrow, or closes it. In our test rev-vdW-DF2 gave NiCl₂ 1.0 eV, where HSE06 gave 4.2."]}, "notes": ["This functional's exchange is a GGA's, which makes a magnetic insulator's gap far too narrow, or closes it. In our test rev-vdW-DF2 gave NiCl₂ 1.0 eV, where HSE06 gave 4.2."], "values": {"volume_Å3_per_atom": 9.18, "density_g_per_cm3": 4.3, "formation_energy_eV_per_atom": -1.215, "band_gap_eV": 0.26, "least_direct_gap_eV": 0.4, "magnetic_order": "antiferromagnetic", "net_spin_moment_μB_per_formula_unit": 0.0, "largest_atomic_spin_moment_μB": 2.45}, "structure": {"cell": {"a": 4.653, "c": 14.692}, "sites": [["Co", "6b", 0, 0, 0], ["C", "6a", 0, 0, 0.25], ["O", "18e", 0.2783, 0, 0.25]], "relaxed_in": "vdW-DF3-opt2", "starting_structure": "a measured one from the Crystallography Open Database", "before_relaxation": {"space_group": "R-3c", "cell": {"a": 4.662, "c": 14.963}, "sites": [["Co", "6b", 0, 0, 0], ["C", "6a", 0, 0, 0.25], ["O", "18e", 0.2766, 0, 0.25]]}}, "measured": ["Measured at an unlisted temperature: a = 4.662 Å and c = 14.963 Å (Pertlik, Acta Crystallographica C, 1986; COD 9007713). The relaxed volume is 2.2% smaller. In the measured cell, the relaxed fractional coordinates put every atom within 0.01 Å of its measured place."], "notes_on_the_results": {"notes": ["Relaxed CoCO₃: space group R-3c, 10 atoms in the primitive cell, 9.18 Å³ per atom, 4.30 g/cm³", "Neighbours: Co has 6 O at 2.09 Å [CoO₆ octahedron]. C has 3 O at 1.29 Å. O has 1 C at 1.29 Å and 2 Co at 2.09 Å. The shortest Co–Co distance is 3.63 Å.", "Formation energy: −1.215 eV per atom, from ferromagnetic hcp Co (space group P6_3/mmc), graphite (space group P6_3/mmc) and O₂ molecules.", "Magnetism: antiferromagnetic, with no net moment. Spins are opposed in all of the Co–Co pairs at 3.63 Å and in none at 4.65 Å. The spins form alternating (001) layers, 2.4 Å apart. The moments within atomic spheres, whose radii are about 0.4 of each atom's shortest bond and so grow with it, are Co ±2.45 μB.", "This is the lowest state found from seven collinear starts. On the structure relaxed from parallel spins, rougher runs with fewer k-points give the states these energies in meV per Co, by the share of Co–Co pairs that are opposed: this order (all at 3.63 Å and none at 4.65 Å), −17.7; 1/3 at 3.63 Å and 2/3 at 4.65 Å, −16.7; half at 3.63 Å and 2/3 at 4.65 Å, −13.1; 2/3 at 3.63 Å and 2/3 at 4.65 Å, −12.1; parallel, 0. With the full k-points, and relaxed only where that promised a gain, this state lies 17.6 meV per Co below parallel spins. Relaxing this order promised next to no gain, so its structure is the one to which the parallel start relaxed. The list leaves out further states, from −10.3 up.", "Band gap (vdW-DF3-opt2): 0.26 eV, indirect, from a point near k = (0.12, 0.3, 0.75) to the zone-boundary point k = (0, 0, 1.5). The least direct gap is 0.40 eV, at the zone-boundary point k = (0, 0, 1.5). Here k is in the reciprocal axes of the conventional cell."]}, "run_times": {"this_calculation": ["VASP, vdW-DF3-opt2 single point, 9 runs (10 atoms): from 22 s (108 k-points, light settings) to 2.5 min (245 k-points, spin-polarised) on 16 vCPUs, summing to 10 min.", "VASP, vdW-DF3-opt2 single point, 5 runs (20 atoms, spin-polarised, light settings): from 81 s (64 k-points) to 3.0 min (54 k-points) on 32 vCPUs, summing to 9.8 min.", "The learned potential PET-OMat, finite-difference Hessian to precondition DFT's relaxation, 2 runs (10 atoms): 8 to 12 s each on 4 vCPUs (AMD EPYC).", "VASP, vdW-DF3-opt2 relaxation, 2 runs (10 atoms, spin-polarised): 3.0 min (100 k-points, 4 steps) and 3.9 min (245 k-points, 3 steps) on 16 vCPUs (AMD EPYC).", "VASP, vdW-DF3-opt2 single point with band energies (10 atoms, 245 k-points, bands at 314 k-points, spin-polarised): 5.8 min on 16 vCPUs (Intel Xeon).", "Together these used 11 vCPU-hours."]}}